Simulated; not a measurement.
{"subject": "A step of wet etching: the Si–O bond of SiH₃–OSiH₃, attacked in water by HF with H₃O⁺, with 3 further water molecules", "context": "The cluster is a free molecule that stands for one site of hydrogen silsesquioxane, with no lattice to hold it. The etchant is met in acidified HF. Clusters and etchants are crossed systematically, so this needn't be a workable etch, and one step's rate isn't a film's etch rate.", "cluster_smiles": "[SiH3][O:2][SiH3:1]", "etchant_smiles": "[FH:3].[OH3+]", "numbered_atoms": "1 is the centre, 2 leaves it, and 3 or an atom like it attacks. Protons on N, O, S and halogens are free to move, so the names are of the starting forms.", "total_charge": 1, "method": {"search": "A learned potential (OrbMol-v2), with a correction for the solvent that we fitted to DFT, searched at random for the complexes, intermediates and saddles, with protons passing directly or by way of the other molecules. It kept only paths on which the named etchant breaks the named bond, though a water may bind the centre too, and which leave the cluster's other bonds whole. So an attack by another of the molecules, on another bond or on a capping group may be faster. Most of that search ran on a quicker network that we taught to copy the potential, which then refined the lowest. All structures are closed shells, so no path by way of radicals, or of the solid's own electrons and holes, was searched.", "structures_and_vibrations": "B3LYP-D4 in PySCF, in a C-PCM continuum of water with SMD's radii (but at least 2 Å for metals), then converged the lowest candidates, followed each saddle downhill to both its ends by relaxations in short steps, and gave the vibrations, by differences of its forces. Its basis is def2-SVP on H to F, and def2-TZVP on heavier atoms without the main groups' f functions, with diffuse functions on N, chalcogens and halogens. Every structure, vibration and energy here is from DFT or beyond. ", "energies": "Final energies are single points by PySCF, in the def2-TZVPD basis with density fitting, in SMD's continuum of water at 25 °C, with SMD18's radii for Br and I and at least 2 Å for each metal. Elements past Kr have def2's scalar-relativistic core potentials, and there is no other relativity, no spin–orbit coupling and no counterpoise correction. The second continuum is C-PCM, with 1.2 times the van der Waals radii (1.32 Å for H, and at least 2.4 Å for metals) and no surface tensions. The values in a vacuum are on the same structures. There most ions with two or more negative charges don't bind their last electrons, which only the basis holds in. CCSD(T) is a composite estimate of its basis limit in a vacuum, with ωB97M-V's solvation energy added: Hartree–Fock in quadruple zeta, MP2's correlation extrapolated from triple and quadruple zeta (both by PySCF), and Psi4's DLPNO-CCSD(T) less its local MP2 in triple zeta, with its normal cut-offs, but for a tight one on pairs and looser ones on triples. The bases are jun-cc-pV(n+d)Z for H, B to F and Al to Cl, cc-pwCVnZ for the d block, and aug-cc-pwCVnZ less its highest diffuse shell for the heavier p block, with core potentials from Cu on. The d block's outer cores and the heavier p block's d shells are correlated, and other cores are frozen. On 14 small reactions of ours, the local approximation was 0.014 eV (0.6% of their mean size) from canonical CCSD(T) on average, and at most 0.04 eV (3%), and bound every complex a little too weakly.", "charges_and_bond_orders": "Charges, Wiberg's bond orders (both in intrinsic atomic orbitals) and frontier levels are ωB97M-V's in SMD. Atoms are numbered by their lines in that point's own structure, and angles are in degrees.", "free_energies": "A free energy adds to each method's energy the zero-point and thermal terms of a rigid rotor and harmonic oscillator, with Grimme's free-rotor entropy for soft modes, at 1 mol/L. Each state is the lowest arrangement that was found for it, with no symmetry number or entropy of conformers, so values are for one bond. Changes of conformer and of hydrogen bonds, the moves of protons away from an intermediate's centre or within the reactants' and products' complexes, and a metal's uptake of water are all taken to be fast.", "barriers_and_rates": "The barrier is the largest rise in free energy along the path, from the separate reactants, their complex, or any intermediate that is reached before that rise's top. B3LYP-D4, with estimated thermal terms, judges which minima off the path are so reached. But where such a minimum seemed deep enough to raise the barrier, and its way in lay within about 30 kJ/mol of that top, ωB97M-V at 25 °C settles it for all methods. Every method's barrier is along the path that is lowest by ωB97M-V, which needn't be its own lowest. Rates are Eyring's, with no tunnelling or recrossing. The continuum is that of pure water at 25 °C at every temperature, which is a rough stand-in for a hot or concentrated bath, and its own entropy is counted in the energy. Bringing molecules together costs a gas's entropy here, so a barrier from the separate reactants probably grows too fast with temperature, by roughly 15 kJ/mol in 100 K, and these rates give no reliable activation energy."}, "known_errors": "These calculations missed their check against measurements, in every method. On 31 measured rates of molecules in water, ωB97M-V's barriers are 13 kJ/mol (17%) off on average, which is over a hundredfold in rate. It orders 49 of 53 clearly different pairs of molecules' rates rightly, but its differences are about as far off as the measured ones are large. Against 19 etch rates of Si, Ge and their compounds, each taken as one site's barrier, it's 27 kJ/mol (30%) off, and orders only 16 of 21 clear pairs rightly, so it doesn't predict selectivities. Its 22 activation energies are 30 kJ/mol (51%) too low on average. No molecule tested an oxidation, fluoride's attack on Si, or any bond of Si or Ge but Si–O, and nothing tested HfO₂, ZrO₂, a low-k film or any III–V compound but AlN. For Si–O bonds, ωB97M-V's barriers are 13 kJ/mol (19%) too high on average for four methylsiloxanes with H₃O⁺ and OH⁻, but 30 (30%) too low against six etch rates of silica. In our own tests, three new searches in place of the one, with an earlier and less thorough way of following them up, moved 102 barriers by 4 kJ/mol (6%) on average, 13 of them by over 10, and by at most 26. Converging and vibrating the structures again in a triple-zeta basis on every atom moved 21 smaller cases' barriers by 1.2 kJ/mol (1.4%) on average, and by at most 4. The forces leave out the grid's response. Adding it, on a finer grid, moved 34 structures' free energies by 0.3 kJ/mol on average (0.4% of a typical barrier), and by at most 3.", "separate_reactants": {"about": "The zero of every level is the cluster alone at 1 mol/L, and the etchant together with its waters at 1 mol/L, each in the continuum. That leaves out the coming together of HF and H₃O⁺ from a dilute bath, whose free energy is +21 kJ/mol by ωB97M-V at 1 mol/L, from three waters round each.", "cluster": {"centre": "Si3", "centre's_charge": 1.05, "centre's_neighbours": [{"atoms": "Si3–O2", "group": "O(Si), which leaves", "length_ang": 1.645, "bond_order": 0.73, "charge": -1.02, "hydrogen_bonds_accepted": 0}, {"atoms": "Si3–H7", "group": "H", "length_ang": 1.48, "bond_order": 0.92, "charge": -0.17, "angle_from_the_leaving_atom": 108}, {"atoms": "Si3–H8", "group": "H", "length_ang": 1.483, "bond_order": 0.91, "charge": -0.18, "angle_from_the_leaving_atom": 110}, {"atoms": "Si3–H9", "group": "H", "length_ang": 1.483, "bond_order": 0.91, "charge": -0.18, "angle_from_the_leaving_atom": 110}], "highest_filled_eV": -10.886, "lowest_empty_eV": 0.977, "imaginary_modes_counted_as_real_per_cm": ["21i"]}, "etchant_with_its_waters": {"molecules": "HF + H₃O⁺ + 3 H₂O", "highest_filled_eV": -12.274, "imaginary_modes_counted_as_real_per_cm": ["30i"]}}, "mechanism": "associative: the centre takes a new group, and the bond breaks afterwards", "lowest_path_found": [{"point": "the reactants' complex", "molecules": "Si₂H₆O + HF + H₃O⁺ + 3 H₂O", "free_energy_at_25_C_kJ_per_mol": {"ωB97M-V": 35.5, "PBE0-D3(BJ)": 35.7, "r²SCAN-D4": 38.1, "LC-ωPBE-D3(BJ)": 37.2, "CCSD(T)": 35.2, "ωB97M-V in C-PCM": 39.9}, "energy_without_thermal_terms_by_ωB97M-V_kJ_per_mol": -25.2, "centre": "Si3", "centre's_charge": 1.01, "centre's_neighbours": [{"atoms": "Si3–O2", "group": "O(Si), which leaves", "length_ang": 1.673, "bond_order": 0.69, "charge": -1.0, "hydrogen_bonds_accepted": 1}, {"atoms": "Si3–H12", "group": "H", "length_ang": 1.476, "bond_order": 0.94, "charge": -0.15, "angle_from_the_leaving_atom": 107}, {"atoms": "Si3–H13", "group": "H", "length_ang": 1.48, "bond_order": 0.92, "charge": -0.17, "angle_from_the_leaving_atom": 109}, {"atoms": "Si3–H14", "group": "H", "length_ang": 1.482, "bond_order": 0.92, "charge": -0.17, "angle_from_the_leaving_atom": 109}]}, {"point": "saddle 1", "what": "Between the two ends of its descents, Si3–F4 forms, H15 moves from F4 to O8 and H20 moves from O5 to O6.", "unstable_mode_per_cm": "177i", "that_mode_mostly_changes": ["F4–H15", "Si3–F4", "O8–H15"], "free_energy_at_25_C_kJ_per_mol": {"ωB97M-V": 55.0, "PBE0-D3(BJ)": 54.4, "r²SCAN-D4": 53.7, "LC-ωPBE-D3(BJ)": 55.0, "CCSD(T)": 62.2, "ωB97M-V in C-PCM": 63.4}, "energy_without_thermal_terms_by_ωB97M-V_kJ_per_mol": -3.3, "note": "By ωB97M-V, with the thermal terms, it lies under a neighbouring minimum, and so is no barrier from that side.", "centre": "Si3", "centre's_charge": 1.0, "centre's_neighbours": [{"atoms": "Si3–O2", "group": "O(Si), which leaves", "length_ang": 1.77, "bond_order": 0.54, "charge": -0.99, "hydrogen_bonds_accepted": 1}, {"atoms": "Si3–F4", "group": "F", "length_ang": 2.081, "bond_order": 0.25, "charge": -0.6, "hydrogen_bonds_accepted": 1, "angle_from_the_leaving_atom": 180}, {"atoms": "Si3–H12", "group": "H", "length_ang": 1.476, "bond_order": 0.92, "charge": -0.18, "angle_from_the_leaving_atom": 97}, {"atoms": "Si3–H13", "group": "H", "length_ang": 1.475, "bond_order": 0.92, "charge": -0.18, "angle_from_the_leaving_atom": 97}, {"atoms": "Si3–H14", "group": "H", "length_ang": 1.478, "bond_order": 0.92, "charge": -0.17, "angle_from_the_leaving_atom": 98}], "other_changing_bonds": [{"atoms": "F4–H15", "length_ang": 1.23, "bond_order": 0.33}, {"atoms": "O5–H20", "length_ang": 1.403, "bond_order": 0.26}, {"atoms": "O6–H20", "length_ang": 1.075, "bond_order": 0.57}, {"atoms": "O8–H15", "length_ang": 1.13, "bond_order": 0.49}]}, {"point": "intermediate 1", "what": "an adduct", "molecules": "Si₂H₆OF⁻ + 2 H₃O⁺ + 2 H₂O", "free_energy_at_25_C_kJ_per_mol": {"ωB97M-V": 55.2, "PBE0-D3(BJ)": 55.3, "r²SCAN-D4": 54.4, "LC-ωPBE-D3(BJ)": 55.8, "CCSD(T)": 61.7, "ωB97M-V in C-PCM": 65.8}, "energy_without_thermal_terms_by_ωB97M-V_kJ_per_mol": -7.8, "centre": "Si3", "centre's_charge": 1.02, "centre's_neighbours": [{"atoms": "Si3–O2", "group": "O(Si), which leaves", "length_ang": 1.831, "bond_order": 0.48, "charge": -0.98, "hydrogen_bonds_accepted": 1}, {"atoms": "Si3–F4", "group": "F", "length_ang": 1.893, "bond_order": 0.34, "charge": -0.61, "hydrogen_bonds_accepted": 1, "angle_from_the_leaving_atom": 179}, {"atoms": "Si3–H12", "group": "H", "length_ang": 1.482, "bond_order": 0.9, "charge": -0.19, "angle_from_the_leaving_atom": 93}, {"atoms": "Si3–H13", "group": "H", "length_ang": 1.48, "bond_order": 0.91, "charge": -0.2, "angle_from_the_leaving_atom": 93}, {"atoms": "Si3–H14", "group": "H", "length_ang": 1.479, "bond_order": 0.91, "charge": -0.2, "angle_from_the_leaving_atom": 92}]}, {"point": "saddle 2", "what": "Between the two ends of its descents, H17 moves from O6 to O2.", "unstable_mode_per_cm": "430i", "that_mode_mostly_changes": ["O2–H17", "O6–H17"], "free_energy_at_25_C_kJ_per_mol": {"ωB97M-V": 49.2, "PBE0-D3(BJ)": 49.6, "r²SCAN-D4": 48.8, "LC-ωPBE-D3(BJ)": 50.0, "CCSD(T)": 54.9, "ωB97M-V in C-PCM": 58.8}, "energy_without_thermal_terms_by_ωB97M-V_kJ_per_mol": -7.6, "note": "By ωB97M-V, with the thermal terms, it lies under a neighbouring minimum, and so is no barrier from that side.", "centre": "Si3", "centre's_charge": 1.03, "centre's_neighbours": [{"atoms": "Si3–O2", "group": "O(Si), which leaves", "length_ang": 1.879, "bond_order": 0.43, "charge": -0.94, "hydrogen_bonds_accepted": 1}, {"atoms": "Si3–F4", "group": "F", "length_ang": 1.842, "bond_order": 0.37, "charge": -0.61, "hydrogen_bonds_accepted": 1, "angle_from_the_leaving_atom": 179}, {"atoms": "Si3–H12", "group": "H", "length_ang": 1.478, "bond_order": 0.91, "charge": -0.19, "angle_from_the_leaving_atom": 90}, {"atoms": "Si3–H13", "group": "H", "length_ang": 1.48, "bond_order": 0.9, "charge": -0.2, "angle_from_the_leaving_atom": 92}, {"atoms": "Si3–H14", "group": "H", "length_ang": 1.48, "bond_order": 0.91, "charge": -0.18, "angle_from_the_leaving_atom": 91}], "other_changing_bonds": [{"atoms": "O2–H17", "length_ang": 1.257, "bond_order": 0.37}, {"atoms": "O6–H17", "length_ang": 1.161, "bond_order": 0.46}]}, {"point": "intermediate 2", "what": "an adduct", "molecules": "Si₂H₇OF + H₃O⁺ + 3 H₂O", "free_energy_at_25_C_kJ_per_mol": {"ωB97M-V": 24.6, "PBE0-D3(BJ)": 30.1, "r²SCAN-D4": 32.0, "LC-ωPBE-D3(BJ)": 29.2, "CCSD(T)": 26.7, "ωB97M-V in C-PCM": 27.6}, "energy_without_thermal_terms_by_ωB97M-V_kJ_per_mol": -32.6, "centre": "Si3", "centre's_charge": 1.04, "centre's_neighbours": [{"atoms": "Si3–O2", "group": "OH(Si), which leaves", "length_ang": 2.337, "bond_order": 0.2, "charge": -0.87, "hydrogen_bonds_accepted": 0}, {"atoms": "Si3–F4", "group": "F", "length_ang": 1.688, "bond_order": 0.51, "charge": -0.61, "hydrogen_bonds_accepted": 1, "angle_from_the_leaving_atom": 178}, {"atoms": "Si3–H12", "group": "H", "length_ang": 1.471, "bond_order": 0.92, "charge": -0.18, "angle_from_the_leaving_atom": 79}, {"atoms": "Si3–H13", "group": "H", "length_ang": 1.474, "bond_order": 0.92, "charge": -0.18, "angle_from_the_leaving_atom": 81}, {"atoms": "Si3–H14", "group": "H", "length_ang": 1.472, "bond_order": 0.92, "charge": -0.17, "angle_from_the_leaving_atom": 81}]}, {"point": "held point 1", "what": "No lower saddle was found for this part, in which Si3–O2 breaks. In its place this is the structure relaxed with O2–Si3 held apart, from which DFT falls to the bonded side when it's let go.", "force_left_on_that_bond_eV_per_ang": 0.11, "free_energy_at_25_C_kJ_per_mol": {"ωB97M-V": 29.0, "PBE0-D3(BJ)": 34.0, "r²SCAN-D4": 35.7, "LC-ωPBE-D3(BJ)": 33.3, "CCSD(T)": 28.2, "ωB97M-V in C-PCM": 36.7}, "energy_without_thermal_terms_by_ωB97M-V_kJ_per_mol": -23.3, "centre": "Si3", "centre's_charge": 1.08, "centre's_neighbours": [{"atoms": "Si3–O2", "group": "OH(Si), which leaves", "length_ang": 3.366, "bond_order": 0, "charge": -0.93, "hydrogen_bonds_accepted": 0}, {"atoms": "Si3–F4", "group": "F", "length_ang": 1.644, "bond_order": 0.59, "charge": -0.58, "hydrogen_bonds_accepted": 1, "angle_from_the_leaving_atom": 173}, {"atoms": "Si3–H12", "group": "H", "length_ang": 1.474, "bond_order": 0.92, "charge": -0.17, "angle_from_the_leaving_atom": 69}, {"atoms": "Si3–H13", "group": "H", "length_ang": 1.476, "bond_order": 0.93, "charge": -0.15, "angle_from_the_leaving_atom": 80}, {"atoms": "Si3–H14", "group": "H", "length_ang": 1.474, "bond_order": 0.93, "charge": -0.17, "angle_from_the_leaving_atom": 73}]}, {"point": "the products' complex", "molecules": "SiH₄O + SiH₃F + H₃O⁺ + 3 H₂O", "free_energy_at_25_C_kJ_per_mol": {"ωB97M-V": 16.8, "PBE0-D3(BJ)": 21.8, "r²SCAN-D4": 23.9, "LC-ωPBE-D3(BJ)": 21.1, "CCSD(T)": 16.0, "ωB97M-V in C-PCM": 18.4}, "energy_without_thermal_terms_by_ωB97M-V_kJ_per_mol": -39.5, "centre": "Si3", "centre's_charge": 1.07, "centre's_neighbours": [{"atoms": "Si3–O2", "group": "OH(Si), which leaves", "length_ang": 2.777, "bond_order": 0.08, "charge": -0.86, "hydrogen_bonds_accepted": 1}, {"atoms": "Si3–F4", "group": "F", "length_ang": 1.643, "bond_order": 0.59, "charge": -0.61, "hydrogen_bonds_accepted": 0}, {"atoms": "Si3–H12", "group": "H", "length_ang": 1.473, "bond_order": 0.92, "charge": -0.17}, {"atoms": "Si3–H13", "group": "H", "length_ang": 1.475, "bond_order": 0.92, "charge": -0.17}, {"atoms": "Si3–H14", "group": "H", "length_ang": 1.475, "bond_order": 0.92, "charge": -0.17}]}], "barrier": {"at_25_C_kJ_per_mol": {"ωB97M-V": 55.2, "PBE0-D3(BJ)": 55.3, "r²SCAN-D4": 54.4, "LC-ωPBE-D3(BJ)": 55.8, "CCSD(T)": 62.2, "ωB97M-V in C-PCM": 65.8}, "range_over_the_methods_kJ_per_mol": 11.4, "that_range_as_percent_of_ωB97M-V's_barrier": 21, "by_ωB97M-V_it_runs": "from the separate reactants to intermediate 1", "its_parts_by_ωB97M-V_kJ_per_mol": {"energy_in_a_vacuum": 17.0, "the_continuum": -24.8, "zero_point_energy": 13.8, "thermal_enthalpy": 1.1, "minus_T_times_entropy": 48.1}, "the_same_rise_by_the_structures'_B3LYP-D4_kJ_per_mol": 63.8}, "rates": [{"celsius": 25, "barrier_by_ωB97M-V_kJ_per_mol": 55.2, "log10_of_the_rate_per_second_with_1_mol_per_L_of_etchant_with_its_parts_together": {"ωB97M-V": 3.1, "PBE0-D3(BJ)": 3.1, "r²SCAN-D4": 3.3, "LC-ωPBE-D3(BJ)": 3.0, "CCSD(T)": 1.9, "ωB97M-V in C-PCM": 1.3}}, {"celsius": 80, "barrier_by_ωB97M-V_kJ_per_mol": 64.6, "log10_of_the_rate_per_second_with_1_mol_per_L_of_etchant_with_its_parts_together": {"ωB97M-V": 3.3, "PBE0-D3(BJ)": 3.3, "r²SCAN-D4": 3.5, "LC-ωPBE-D3(BJ)": 3.2, "CCSD(T)": 2.3, "ωB97M-V in C-PCM": 1.8}}], "another_path": {"mechanism": "associative: the centre takes a new group, and the bond breaks afterwards", "points": ["the reactants' complex", {"point": "saddle 3", "what": "Between the two ends of its descents, Si3–F4 forms, H15 moves from F4 to O6, H18 moves from O5 to O2 and H19 moves from O6 to O7.", "unstable_mode_per_cm": "209i", "that_mode_mostly_changes": ["F4–H15", "O6–H15", "Si3–F4"], "free_energy_at_25_C_kJ_per_mol": {"ωB97M-V": 61.1, "PBE0-D3(BJ)": 61.5, "r²SCAN-D4": 61.4, "LC-ωPBE-D3(BJ)": 61.5, "CCSD(T)": 67.7, "ωB97M-V in C-PCM": 69.7}, "energy_without_thermal_terms_by_ωB97M-V_kJ_per_mol": 1.1, "centre": "Si3", "centre's_charge": 1.0, "centre's_neighbours": [{"atoms": "Si3–O2", "group": "O(Si), which leaves", "length_ang": 1.757, "bond_order": 0.55, "charge": -0.99, "hydrogen_bonds_accepted": 1}, {"atoms": "Si3–F4", "group": "F", "length_ang": 2.176, "bond_order": 0.21, "charge": -0.59, "hydrogen_bonds_accepted": 1, "angle_from_the_leaving_atom": 179}, {"atoms": "Si3–H12", "group": "H", "length_ang": 1.473, "bond_order": 0.92, "charge": -0.17, "angle_from_the_leaving_atom": 98}, {"atoms": "Si3–H13", "group": "H", "length_ang": 1.476, "bond_order": 0.92, "charge": -0.17, "angle_from_the_leaving_atom": 99}, {"atoms": "Si3–H14", "group": "H", "length_ang": 1.475, "bond_order": 0.92, "charge": -0.18, "angle_from_the_leaving_atom": 99}], "other_changing_bonds": [{"atoms": "O2–H18", "length_ang": 1.493, "bond_order": 0.2}, {"atoms": "F4–H15", "length_ang": 1.182, "bond_order": 0.37}, {"atoms": "O5–H18", "length_ang": 1.042, "bond_order": 0.62}, {"atoms": "O6–H15", "length_ang": 1.168, "bond_order": 0.46}, {"atoms": "O6–H19", "length_ang": 1.022, "bond_order": 0.66}, {"atoms": "O7–H19", "length_ang": 1.566, "bond_order": 0.17}]}, "intermediate 2", "held point 1", "the products' complex"], "barrier_at_25_C_kJ_per_mol": {"ωB97M-V": 61.1, "PBE0-D3(BJ)": 61.5, "r²SCAN-D4": 61.4, "LC-ωPBE-D3(BJ)": 61.5, "CCSD(T)": 67.7, "ωB97M-V in C-PCM": 69.7}}, "net_reaction": {"about": "That bond's reaction with the neutral reagent, between separate molecules in the continuum with no explicit water, each at 1 mol/L but for water, which is pure. Against eight measured equilibria, ωB97M-V's net reactions are 28 kJ/mol (109%) too favourable for the four in which HF replaces a borate's OH, and 6 (47%) off on average for the rest. Against the NBS tables (Wagman et al., J. Phys. Chem. Ref. Data 11, Suppl. 2, 1982), ωB97M-V in SMD hydrates a lone HF 14 kJ/mol (43%) too weakly, and a water 4 kJ/mol (16%) too strongly, which by itself makes the side with HF too high.", "smiles": "F + [SiH3]O[SiH3] >> F[SiH3] + O[SiH3]", "free_energy_at_25_C_kJ_per_mol": {"ωB97M-V": -26.1, "PBE0-D3(BJ)": -23.7, "r²SCAN-D4": -27.6, "LC-ωPBE-D3(BJ)": -23.4, "CCSD(T)": -24.0, "ωB97M-V in C-PCM": -22.6}, "energy_without_thermal_terms_by_ωB97M-V_kJ_per_mol": -24.4}, "other_saddles_or_held_points": {"about": "These are the structures' own B3LYP-D4 energies, with no thermal terms, above the reactants' complex. None is on the paths above.", "list": [{"between": ["the reactants' complex", "the products' complex"], "is_a_saddle": true, "energy_kJ_per_mol": 44.5, "changing_bonds_ang": ["O–H 1.50", "Si–F 2.13", "F–H 1.21", "O–H 1.04", "O–H 1.15"]}]}, "starts_in_the_search": 10101, "series": ["Si–OSiH₃, with OH or H on the centre, in which what changes is the number of H groups on the centre", "Si–OSiH₃, with OSiH₃ or H on the centre, in which what changes is the number of H groups on the centre", "SiH₃–OSiH₃ with each etchant"], "structures_ang": {"the separate cluster": ["Si -0.188 1.116 -1.108", "O 0.311 0.288 0.223", "Si 0.234 -1.075 1.139", "H 0.603 0.690 -2.288", "H -1.626 0.852 -1.357", "H 0.024 2.560 -0.858", "H 0.713 -0.742 2.499", "H -1.166 -1.562 1.203", "H 1.095 -2.128 0.547"], "the reactants' complex": ["Si 1.221 -2.177 -0.801", "O 1.265 -0.511 -0.950", "Si 1.351 0.543 -2.247", "F -1.880 1.392 -0.977", "O 0.933 0.755 1.429", "O -0.853 -0.826 2.462", "O -2.009 -0.831 -0.043", "O -0.393 2.785 0.798", "H 0.881 -2.471 0.606", "H 0.204 -2.725 -1.725", "H 2.556 -2.723 -1.139", "H 1.305 1.909 -1.689", "H 0.211 0.293 -3.157", "H 2.626 0.315 -2.966", "H -1.944 0.452 -0.576", "H 0.272 0.149 1.907", "H 1.135 0.302 0.565", "H 0.413 1.641 1.184", "H -1.370 -0.470 3.203", "H -0.513 -1.684 2.765", "H -2.928 -1.138 0.010", "H -1.659 -0.860 0.880", "H -0.974 2.417 0.093", "H 0.150 3.463 0.366"], "saddle 1": ["Si -2.835 1.527 1.803", "O -1.596 0.902 0.898", "Si 0.025 0.397 1.400", "F 1.928 -0.189 2.003", "O 0.312 0.416 -2.610", "O -1.946 0.620 -1.610", "O 1.586 -1.797 -1.580", "O 3.275 -1.144 0.316", "H -2.416 2.795 2.450", "H -3.245 0.564 2.855", "H -3.969 1.780 0.883", "H -0.081 -1.011 0.973", "H 0.781 1.320 0.531", "H -0.108 0.717 2.837", "H 2.642 -0.699 1.140", "H 0.793 -0.365 -2.236", "H -1.838 0.723 -0.586", "H 0.842 1.193 -2.367", "H -2.445 -0.200 -1.777", "H -0.969 0.520 -2.048", "H 0.900 -2.371 -1.198", "H 1.984 -2.320 -2.296", "H 3.722 -1.941 0.651", "H 2.659 -1.437 -0.432"], "intermediate 1": ["Si -3.089 0.564 1.968", "O -1.784 0.342 0.977", "Si -0.172 -0.421 1.393", "F 1.503 -1.189 1.826", "O -0.133 -0.386 -2.584", "O -1.905 0.971 -1.421", "O 2.413 0.343 -1.713", "O 3.240 -1.250 0.116", "H -2.752 1.485 3.083", "H -3.539 -0.729 2.543", "H -4.179 1.151 1.152", "H -0.468 -0.454 2.844", "H -0.432 -1.619 0.565", "H 0.579 0.709 0.803", "H 2.513 -1.225 0.872", "H -0.251 -1.324 -2.360", "H -1.696 1.917 -1.522", "H 0.771 -0.151 -2.267", "H -1.872 0.728 -0.381", "H -1.159 0.419 -1.915", "H 2.354 1.249 -1.364", "H 3.019 0.401 -2.472", "H 2.954 -0.596 -0.627", "H 4.084 -0.936 0.487"], "saddle 2": ["Si -2.914 0.397 2.079", "O -1.805 0.032 0.896", "Si -0.256 -1.013 1.092", "F 1.247 -2.064 1.262", "O 0.275 0.894 -2.514", "O -2.005 1.011 -1.307", "O 2.556 0.866 -0.854", "O 3.219 -1.479 -0.115", "H -3.857 1.390 1.515", "H -2.221 0.964 3.262", "H -3.647 -0.825 2.489", "H -0.434 -1.528 -0.282", "H 0.577 0.189 1.315", "H -0.844 -1.712 2.257", "H 2.415 -1.783 0.458", "H 1.067 0.894 -1.930", "H -1.925 0.537 -0.249", "H 0.402 1.644 -3.117", "H -2.623 0.479 -1.838", "H -1.098 0.974 -1.778", "H 2.310 1.348 -0.045", "H 3.276 1.383 -1.253", "H 3.288 -2.073 -0.885", "H 3.000 -0.525 -0.458"], "intermediate 2": ["Si 2.316 -0.779 2.577", "O 1.863 -0.629 0.978", "Si 0.106 -1.762 -0.064", "F -1.151 -2.562 -0.858", "O 1.892 1.763 -0.230", "O -3.192 -0.946 -1.779", "O -1.927 1.220 -2.098", "O -0.830 2.005 -0.002", "H 2.014 -2.178 2.948", "H 1.543 0.159 3.426", "H 3.764 -0.499 2.724", "H 0.621 -0.946 -1.175", "H -0.666 -1.066 0.980", "H 0.911 -2.916 0.369", "H -2.548 1.911 -2.390", "H 2.205 1.733 -1.149", "H 2.410 2.466 0.196", "H 1.948 0.263 0.544", "H -2.468 0.340 -1.944", "H -3.864 -0.885 -1.081", "H -2.552 -1.619 -1.466", "H -1.470 1.539 -1.192", "H 0.155 1.933 -0.075", "H -1.078 1.456 0.760"], "held point 1": ["Si 2.355 -0.375 2.517", "O 2.690 -0.685 0.927", "Si -0.107 -2.027 -0.380", "F -1.566 -2.528 -0.949", "O 2.101 1.316 -0.836", "O -3.633 -0.565 -0.858", "O -2.118 1.382 -1.487", "O -0.367 1.804 0.217", "H 1.042 0.304 2.664", "H 3.400 0.483 3.135", "H 2.325 -1.687 3.204", "H -0.391 -1.332 0.890", "H 0.707 -3.243 -0.191", "H 0.448 -1.128 -1.408", "H -2.658 2.188 -1.564", "H 2.056 1.009 -1.756", "H 2.697 2.083 -0.850", "H 2.549 0.043 0.273", "H -2.748 0.599 -1.229", "H -3.116 -1.387 -0.952", "H -4.381 -0.658 -1.471", "H -1.376 1.542 -0.731", "H 0.533 1.630 -0.161", "H -0.442 1.231 0.998"], "the products' complex": ["Si 1.851 -1.452 1.600", "O 0.898 -0.635 0.496", "Si -1.690 -1.594 0.189", "F -3.229 -2.138 0.002", "O 0.309 2.048 -1.992", "O 1.454 -0.476 -2.110", "O -2.364 2.077 1.257", "O 0.098 1.862 0.532", "H 1.253 -1.177 2.924", "H 3.245 -0.953 1.542", "H 1.828 -2.905 1.310", "H -1.553 -0.499 -0.787", "H -1.610 -1.155 1.594", "H -0.836 -2.759 -0.108", "H -2.976 1.821 0.548", "H 0.755 1.187 -2.178", "H 0.919 2.735 -2.304", "H 0.397 0.906 0.649", "H 1.166 -0.641 -0.466", "H 0.994 -1.141 -2.648", "H 2.389 -0.542 -2.365", "H -2.574 1.479 1.994", "H 0.163 2.027 -0.491", "H -0.886 1.926 0.812"], "saddle 3": ["Si -2.594 -1.894 -1.658", "O -1.333 -1.146 -0.871", "Si -1.358 -0.122 0.557", "F -1.370 1.114 2.347", "O 0.988 -1.434 -1.847", "O 0.611 2.352 2.604", "O 1.927 2.124 0.387", "O 2.601 -0.565 -0.072", "H -3.211 -2.912 -0.775", "H -2.031 -2.537 -2.866", "H -3.619 -0.892 -2.038", "H -0.138 -0.643 1.199", "H -2.669 -0.516 1.110", "H -1.268 1.199 -0.091", "H -0.388 1.757 2.487", "H 1.672 -1.094 -1.148", "H 1.070 -0.877 -2.644", "H 0.027 -1.312 -1.465", "H 1.135 2.281 1.730", "H 0.413 3.294 2.743", "H 2.167 1.186 0.216", "H 1.364 2.382 -0.360", "H 3.539 -0.687 -0.299", "H 2.468 -1.059 0.755"]}, "run_times": ["search by a learned potential (OrbMol-v2) plus a model of solvation (24 atoms): 835 s on 32 vCPUs (AMD EPYC).", "convergence of saddles, with the descents to their ends, by B3LYP-D4 in C-PCM water, in PySCF, 5 runs (24 atoms): 382 to 847 s each on 8 vCPUs (AMD EPYC, Intel Xeon).", "relaxation of the lowest candidates by B3LYP-D4 in C-PCM water, in PySCF, 4 runs (24 atoms): 344 to 398 s each on 8 vCPUs (AMD EPYC, Intel Xeon).", "vibrations by B3LYP-D4 in C-PCM water, in PySCF, 8 runs (24 atoms): 383 to 572 s each on 16 vCPUs (AMD EPYC, Intel Xeon).", "search by a learned potential (OrbMol-v2) plus a model of solvation, 4 runs (2 to 9 atoms): 11 to 188 s each on 4 vCPUs (AMD EPYC, Intel Xeon).", "relaxation of the lowest candidates by B3LYP-D4 in C-PCM water, in PySCF, 5 runs (2 to 15 atoms): 12 to 165 s each on 4 vCPUs (AMD EPYC, Intel Xeon).", "vibrations by B3LYP-D4 in C-PCM water, in PySCF, 5 runs (2 to 15 atoms): 7 to 311 s each on 4 vCPUs (AMD EPYC).", "search by a learned potential (OrbMol-v2) plus a model of solvation (15 atoms): 392 s on 16 vCPUs (AMD EPYC).", "def2-TZVPD single points in PySCF, in four functionals in SMD water, and in ωB97M-V also in C-PCM and a vacuum, 13 runs (2 to 24 atoms): 11 to 610 s each on 4 vCPUs (AMD EPYC, Intel Xeon)."]}